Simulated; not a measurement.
{"material": "amorphous Al₆₈Si₃₂ oxynitride with 31% N", "family": "amorphous high-κ oxides", "design": {"base": "Al", "second": "Si", "second_percent": 32, "third": null, "third_percent": 0, "fourth": null, "fourth_percent": 0, "nitrogen": 31}, "nominal_atomic_percent": {"Al": 27.9, "N": 18.28, "O": 40.69, "Si": 13.13}, "method": "One cell of this glass, which learned potentials quenched from the melt and DFT then relaxed. One cell's values scatter about the glass's. Springs kept the hot anions from pairing. So fast a quench leaves more disorder than a real glass has, and the composition may really crystallise or unmix. VASP then calculated the cells in r²SCAN+rVV10 at one k-point, without spin. A cell counts as relaxed if no force is over 0.15 eV/Å. A learned potential proposes how the ions follow a strain or a field, and directions in which it slides are pinned. That can leave one cell's modulus a fifth too high. The moduli are Voigt's averages, an upper bound. Neighbours are counted within 1.32 times the cation's usual distance to its three nearest anions, and their means are over the cations. The mean bond length averages each kind of bond's median. The formation energy is from the elements' crystals and molecules, whose runs had their own cutoff and k-meshes, with no correction. The electrons' responses are plain r²SCAN's. The spectrum is of independent electrons on a finer mesh, with the empty bands raised by HSE06's shift. Tauc's line is fitted where α is 30,000 to 200,000 per cm, and no gap is given where it ends well below the cells' lowest transitions. The index is at 633 nm, from ε∞ in a finite field, with that spectrum's dispersion.", "check_against_measurements": {"summary": "Against measurements on dense films and bulk glasses of oxides and oxynitrides, this method's mean error, and its root-mean-square error in a change, were: density 1% low and 5% (45 cases); Young's modulus 18% low and 21% (29 cases); index 1% high and 3% (34 cases); dielectric constant κ 3% low and 37% (76 cases); Tauc gap 13% low and 23% (31 cases, and 1 with no value). Over amorphous materials of all sorts, they were 1% high and 2% for 50 bond lengths, and 1% high and 13% for 53 coordination numbers. No formation energy or thermal conductivity was compared.", "properties": {"density": {"bar": "met", "least_change_taken_as_resolved": "12%"}, "Young's modulus": {"bar": "missed, with an error in a change of 21% (23% among films), against a bar of 11% and 64% for predicting no change", "least_change_taken_as_resolved": "26%"}, "refractive index": {"bar": "missed, with an error in a change of 4.1% among films, against a bar of 3.5% and 19% for predicting no change", "least_change_taken_as_resolved": "7%"}, "dielectric constant κ": {"bar": "missed, with an error in a change of 37% (45% among films), against a bar of 15% and 90% for predicting no change", "least_change_taken_as_resolved": "57%"}, "Tauc gap": {"bar": "missed, with an error in a change of 23%, against a bar of 9% and 39% for predicting no change", "least_change_taken_as_resolved": "26%"}, "mean bond length": {"bar": "missed, with an error in a change of 2.7% among films, against a bar of 2% and 22% for predicting no change", "least_change_taken_as_resolved": "4%"}, "mean coordination number": {"bar": "missed, with an error in a change of 13% (15% among films), against a bar of 10% and 69% for predicting no change", "least_change_taken_as_resolved": "17%"}}}, "atoms_in_the_cell": {"Al": 28, "N": 18, "O": 41, "Si": 13}, "density_g_per_cm3": 3.023, "youngs_modulus_gpa": 166.255, "mean_coordination": 4.293, "mean_bond_length_angstrom": 1.797, "formation_energy_ev_per_atom": -2.505, "bulk_modulus_gpa": 111.492, "shear_modulus_gpa": 66.424, "failures": [], "structure_from_the_learned_potential": {"cubic_cell_side_angstrom": 10.381, "positions_angstrom": {"Al": [[8.17, 0.776, 2.445], [0.201, 1.803, 1.41], [5.611, 6.987, 2.239], [3.532, 1.866, 2.748], [5.669, 3.038, 8.357], [3.5, 7.804, 7.463], [5.58, 4.879, 3.532], [10.368, 7.652, 4.301], [4.042, 3.307, 5.662], [1.069, 2.983, 9.527], [1.045, 0.63, 7.309], [8.317, 1.341, 7.509], [0.687, 0.098, 3.695], [2.338, 0.954, 10.23], [2.366, 6.244, 2.614], [9.289, 9.264, 6.306], [2.786, 6.488, 5.49], [9.372, 7.1, 9.789], [5.994, 10.114, 2.316], [1.936, 3.815, 4.299], [4.676, 5.859, 9.736], [3.379, 9.29, 2.074], [2.146, 6.829, 0.079], [2.8, 3.803, 1.074], [3.792, 0.757, 7.236], [7.302, 3.855, 5.886], [6.448, 10.147, 5.288], [3.203, 9.829, 5.038]], "N": [[10.214, 9.765, 7.803], [5.961, 6.178, 0.628], [9.941, 0.123, 2.262], [6.765, 6.363, 3.553], [5.575, 4.222, 5.335], [7.206, 5.82, 6.335], [0.42, 1.119, 9.992], [6.62, 1.199, 1.204], [9.683, 8.783, 0.076], [8.787, 5.582, 0.383], [6.958, 4.009, 2.322], [8.934, 7.479, 5.585], [4.469, 3.168, 1.882], [3.718, 7.486, 9.328], [8.48, 3.18, 4.734], [5.246, 4.842, 8.255], [8.174, 0.599, 9.195], [0.548, 3.594, 0.76]], "O": [[0.59, 3.974, 5.35], [2.295, 0.538, 6.072], [2.659, 7.735, 1.583], [2.773, 2.671, 10.068], [2.956, 8.3, 5.812], [6.916, 0.476, 3.738], [1.543, 6.729, 4.178], [7.246, 2.799, 7.327], [9.692, 7.825, 2.732], [7.689, 9.378, 1.891], [0.927, 6.178, 1.359], [4.357, 0.365, 2.717], [9.603, 4.799, 2.829], [3.155, 5.323, 0.207], [2.191, 4.42, 2.704], [4.359, 2.439, 7.13], [3.158, 2.46, 4.37], [6.576, 3.622, 10.3], [2.41, 0.873, 8.419], [8.96, 2.373, 2.212], [4.505, 6.665, 6.426], [2.021, 1.454, 1.83], [8.428, 7.375, 8.331], [4.177, 9.485, 7.978], [2.006, 6.488, 7.131], [5.883, 9.451, 10.011], [6.448, 8.426, 5.271], [3.368, 9.91, 0.261], [0.069, 9.373, 4.939], [9.968, 1.899, 6.788], [2.289, 9.673, 3.511], [3.017, 4.736, 5.372], [9.812, 5.461, 7.25], [5.575, 1.433, 9.082], [4.756, 0.169, 5.661], [5.064, 8.611, 2.222], [0.72, 6.552, 9.262], [7.896, 0.077, 6.3], [1.29, 4.066, 8.219], [4.213, 6.055, 3.068], [0.439, 1.736, 4.26]], "Si": [[6.654, 0.562, 9.936], [0.913, 5.574, 7.919], [7.263, 7.089, 4.936], [7.193, 5.052, 0.71], [10.036, 2.695, 5.304], [8.629, 6.516, 7.012], [8.481, 3.669, 3.096], [4.362, 9.07, 9.574], [5.522, 5.45, 6.725], [6.027, 2.836, 1.328], [9.304, 9.002, 1.715], [10.169, 5.002, 1.282], [9.723, 10.185, 9.413]]}}, "structure_relaxed_by_dft": {"cubic_cell_side_angstrom": 10.368, "positions_angstrom": {"Al": [[8.163, 0.772, 2.434], [0.203, 1.798, 1.4], [5.598, 6.978, 2.244], [3.518, 1.862, 2.759], [5.665, 3.038, 8.375], [3.494, 7.806, 7.439], [5.563, 4.864, 3.522], [10.354, 7.64, 4.297], [4.033, 3.305, 5.67], [1.075, 2.974, 9.494], [1.049, 0.62, 7.288], [8.303, 1.341, 7.51], [0.683, 0.103, 3.691], [2.335, 0.95, 10.207], [2.362, 6.235, 2.605], [9.273, 9.251, 6.299], [2.802, 6.494, 5.464], [9.362, 7.083, 9.775], [5.989, 10.098, 2.317], [1.931, 3.823, 4.305], [4.653, 5.84, 9.729], [3.375, 9.281, 2.071], [2.139, 6.824, 0.077], [2.751, 3.781, 1.074], [3.797, 0.756, 7.231], [7.291, 3.851, 5.892], [6.446, 10.141, 5.284], [3.216, 9.838, 5.012]], "N": [[10.205, 9.745, 7.79], [5.939, 6.166, 0.636], [9.929, 0.119, 2.253], [6.754, 6.343, 3.541], [5.567, 4.218, 5.329], [7.197, 5.804, 6.333], [0.421, 1.115, 9.978], [6.604, 1.194, 1.203], [9.686, 8.76, 0.077], [8.774, 5.566, 0.38], [6.945, 3.994, 2.315], [8.923, 7.463, 5.577], [4.45, 3.168, 1.887], [3.699, 7.476, 9.313], [8.463, 3.17, 4.729], [5.225, 4.835, 8.25], [8.164, 0.584, 9.187], [0.567, 3.595, 0.749]], "O": [[0.582, 3.978, 5.35], [2.299, 0.538, 6.056], [2.66, 7.73, 1.577], [2.777, 2.662, 10.043], [2.977, 8.301, 5.773], [6.92, 0.48, 3.736], [1.538, 6.72, 4.171], [7.242, 2.803, 7.337], [9.664, 7.807, 2.737], [7.678, 9.368, 1.874], [0.922, 6.178, 1.355], [4.357, 0.367, 2.737], [9.591, 4.787, 2.825], [3.138, 5.31, 0.219], [2.176, 4.416, 2.705], [4.355, 2.439, 7.134], [3.149, 2.464, 4.376], [6.554, 3.612, 10.28], [2.41, 0.852, 8.404], [8.957, 2.367, 2.2], [4.511, 6.667, 6.417], [2.021, 1.473, 1.826], [8.397, 7.355, 8.331], [4.189, 9.474, 7.963], [2.008, 6.507, 7.107], [5.879, 9.422, 10.004], [6.451, 8.421, 5.255], [3.371, 9.908, 0.264], [0.065, 9.364, 4.929], [9.956, 1.895, 6.786], [2.281, 9.673, 3.496], [3.011, 4.736, 5.381], [9.807, 5.463, 7.238], [5.562, 1.421, 9.074], [4.762, 0.186, 5.652], [5.056, 8.601, 2.222], [0.722, 6.543, 9.247], [7.887, 0.082, 6.298], [1.315, 4.069, 8.197], [4.197, 6.05, 3.075], [0.434, 1.739, 4.253]], "Si": [[6.644, 0.549, 9.927], [0.927, 5.578, 7.895], [7.25, 7.074, 4.921], [7.175, 5.048, 0.71], [10.018, 2.692, 5.302], [8.612, 6.51, 7.003], [8.468, 3.658, 3.091], [4.355, 9.052, 9.56], [5.509, 5.441, 6.724], [6.0, 2.825, 1.326], [9.294, 8.982, 1.711], [10.159, 4.994, 1.278], [9.72, 10.162, 9.402]]}}, "run_times": ["melt and quench on the learned potential PET-MAD-S 1.6 (with VASP's single points, to correct its pressure), 6 runs (100 to 102 atoms): 5,073 to 8,174 s each on 4 vCPUs (AMD EPYC, Intel Xeon).", "r²SCAN+rVV10 relaxation in VASP, 6 runs (100 to 102 atoms): 206 to 364 s each on 16 vCPUs (AMD EPYC, Intel Xeon).", "r²SCAN response to a field in VASP, 4 runs (100 to 102 atoms): 355 to 837 s each on 16 vCPUs (AMD EPYC, Intel Xeon).", "r²SCAN+rVV10 force constants in VASP, 4 runs (100 to 102 atoms): 348 to 658 s each on 16 vCPUs (AMD EPYC, Intel Xeon).", "r²SCAN+rVV10 elastic constants in VASP, 6 runs (100 to 102 atoms): 504 to 986 s each on 16 vCPUs (AMD EPYC, Intel Xeon).", "HSE06 levels in VASP, 4 runs (100 to 102 atoms): 76 to 143 s each on 16 vCPUs (AMD EPYC, Intel Xeon).", "r²SCAN optical spectrum in VASP, 4 runs (100 to 102 atoms): 231 to 751 s each on 16 vCPUs (AMD EPYC, Intel Xeon)."]}